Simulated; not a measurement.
{"formula": "Ba6Hf5S16", "space_group": "I4/mmm", "property": "spin–orbit splittings at the band edges", "method": {"name": "r²SCAN with spin–orbit coupling", "program": "dft", "known_error": "In our tests on 11 semiconductors with no atom heavier than tellurium, r²SCAN's split-off energies were typically 5% under the measured ones (in Carrier and Wei, arXiv:cond-mat/0403409), while its gaps are usually too narrow, and its spin splittings have had only one test against measurement (Sakano et al., arXiv:1205.3005)."}, "notes": ["The bands, and so the gap, were made self-consistent with spin–orbit coupling, with no atom moved.", "The crystal has an inversion, which with time reversal keeps every level twofold, so no band's spins are split.", "Coordinates of k are in the reciprocal axes of the conventional cell."], "caution": "The crystal's structure or ground state is in some doubt; see the notes after the results.", "values": {"r²SCAN_gap_without_the_coupling_eV": 0.87, "r²SCAN_gap_with_the_coupling_eV": 0.85, "valence_top_at": "zone-boundary point k = (0.5, 0.5, 0)", "conduction_bottom_at": "Γ", "valence_spin_splitting_meV": 0, "valence_spin_splitting_coefficient_α_eV_Å": 0, "conduction_spin_splitting_meV": 0, "conduction_spin_splitting_coefficient_α_eV_Å": 0}, "structure": {"cell": {"a": 4.968, "c": 55.343}, "sites": [["Ba", "4e", 0, 0, 0.2821], ["Ba", "4e", 0, 0, 0.3672], ["Ba", "4e", 0, 0, 0.4555], ["Hf", "2a", 0, 0, 0], ["Hf", "4e", 0, 0, 0.0903], ["Hf", "4e", 0, 0, 0.1813], ["S", "4c", 0, 0.5, 0], ["S", "4e", 0, 0, 0.045], ["S", "4e", 0, 0, 0.135], ["S", "4e", 0, 0, 0.2261], ["S", "8g", 0, 0.5, 0.0897], ["S", "8g", 0, 0.5, 0.1788]], "relaxed_in": "r²SCAN+rVV10", "starting_structure": "a calculated one from the Materials Project"}, "ground_state": {"method": "r²SCAN+rVV10", "program": "dft", "energy_above_hull_meV_per_atom": 17, "magnetic_order": "none"}, "notes_on_the_results": {"notes": ["Without the coupling, neither edge is a threefold level that lies clear of the other bands, so no split-off energy is given.", "The remaining notes are on the crystal's structure and ground state.", "At its size, the gap in r²SCAN+rVV10 is typically 20 to 40% too narrow, by our tests, and can be under half the real one."]}, "run_times": {"this_property": ["r²SCAN single point (27 atoms, 25 k-points): 20 s on 4 vCPUs (AMD EPYC).", "r²SCAN single point (27 atoms, 81 k-points): 13 s on 16 vCPUs (AMD EPYC).", "r²SCAN single point with band energies, 3 runs (27 atoms, 49 k-points): from 10 s (bands at 5 k-points) to 35 s (bands at 21 k-points) on 16 vCPUs, summing to 66 s.", "r²SCAN+SOC single point with band energies (27 atoms, 49 k-points, with a search for the band edges over many further k-points): 74 s on 16 vCPUs (AMD EPYC).", "Together these used 42 vCPU-minutes."]}}